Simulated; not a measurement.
{"formula": "Ca2Te2O7", "space_group": "Cm", "property": "electric field gradients and quadrupole couplings", "method": {"name": "r²SCAN", "program": "dft", "known_error": "In our tests on 74 crystals, 83 quadrupole couplings of various elements lay typically 10% from the measured ones, and within 25% four times in five, though small ones can be far off."}, "notes": ["The gradients are for atoms at rest. Vzz is the tensor's principal value of largest size. A coupling is the size of eQVzz/h, for the isotope's tabulated quadrupole moment Q (Stone, IAEA, INDC(NDS)-0833, 2021). A site's number counts its element's sites in the structure's order.", "Spin–orbit coupling is left out, which can move the gradients at and beside Te. In our tests it moved some heavy elements' by next to nothing, and Bi's in Bi₂Se₃ by over half.", "The remaining notes are on the crystal's structure and ground state.", "The gap in r²SCAN is typically 20 to 30% too narrow, by our tests."], "caution": "The crystal's structure or ground state is in some doubt; see the notes after the results.", "values": {"sites": {"Ca": {"Vzz_1e21_V_per_m2": -3.08, "asymmetry": 0.43, "isotope": "43Ca", "quadrupole_coupling_size_MHz": 3.04, "highest_NQR_line_MHz": 0.639}, "Te1": {"Vzz_1e21_V_per_m2": -11.2, "asymmetry": 0.69}, "Te2": {"Vzz_1e21_V_per_m2": -53.6, "asymmetry": 0.56}, "O1": {"Vzz_1e21_V_per_m2": 14.7, "asymmetry": 0.48, "Vzz_axis": "towards a neighbouring Te", "isotope": "17O", "quadrupole_coupling_size_MHz": 9.08, "highest_NQR_line_MHz": 2.61}, "O2": {"Vzz_1e21_V_per_m2": 11.0, "asymmetry": 0.44, "Vzz_axis": "towards a neighbouring Te", "isotope": "17O", "quadrupole_coupling_size_MHz": 6.81, "highest_NQR_line_MHz": 1.97}, "O3": {"Vzz_1e21_V_per_m2": 9.9, "asymmetry": 0.39, "Vzz_axis": "at 15° to its shortest bond (to Te)", "isotope": "17O", "quadrupole_coupling_size_MHz": 6.13, "highest_NQR_line_MHz": 1.79}, "O4": {"Vzz_1e21_V_per_m2": 12.1, "asymmetry": 0.12, "Vzz_axis": "towards a neighbouring Te", "isotope": "17O", "quadrupole_coupling_size_MHz": 7.51, "highest_NQR_line_MHz": 2.25}, "O5": {"Vzz_1e21_V_per_m2": 13.8, "asymmetry": 0.25, "Vzz_axis": "towards a neighbouring Te", "isotope": "17O", "quadrupole_coupling_size_MHz": 8.56, "highest_NQR_line_MHz": 2.54}}}, "structure": {"cell": {"a": 7.392, "b": 8.437, "c": 5.11, "beta": 90.26}, "sites": [["Ca", "4b", 0, 0.2255, 0], ["Te", "2a", 0.2151, 0, 0.5255], ["Te", "2a", 0.7038, 0, 0.4677], ["O", "2a", 0.0991, 0, 0.2062], ["O", "2a", 0.4375, 0, 0.3232], ["O", "2a", 0.9701, 0, 0.6762], ["O", "4b", 0.2436, 0.3367, 0.2315], ["O", "4b", 0.2705, 0.1761, 0.7262]], "relaxed_in": "r²SCAN", "starting_structure": "a calculated one from the Alexandria database"}, "ground_state": {"method": "r²SCAN", "program": "dft", "energy_above_hull_meV_per_atom": 64, "magnetic_order": "none"}, "notes_on_the_results": {"notes": ["By Löwdin's projections, O1's p orbital along the axis of Vzz holds 1.43 electrons, and the two across it 1.80 each on average; O4's p orbital along the axis of Vzz holds 1.46 electrons, and the two across it 1.80 each on average; O5's p orbital along the axis of Vzz holds 1.45 electrons, and the two across it 1.81 each on average. These counts move charge from anions to cations, so they compare only between sites with like neighbours, and to about 0.03 electron. In our tests such counts followed large changes of a gradient, but not always those of about 10%.", "The remaining notes are on the crystal's structure and ground state.", "The crystal's relaxation moved far from the starting structure."]}, "run_times": {"this_property": ["r²SCAN single point with electric field gradients (11 atoms, 250 k-points): 23 s on 4 vCPUs (AMD EPYC).", "r²SCAN single point (11 atoms, 250 k-points): 30 s on 4 vCPUs (AMD EPYC).", "Together these used 3.5 vCPU-minutes."]}}